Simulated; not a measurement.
{"formula": "TlCu(SeO4)(OH)", "space_group": "P2_1/m", "property": "refractive index and optical absorption", "method": {"name": "r²SCAN by independent particles, moved to HSE06's gap, without excitons, local fields, phonons or spin–orbit coupling", "program": "dft", "known_error": "We have no test on magnets, and in our tests on 54 other crystals with direct gaps over 1.2 eV, it missed the refractive index measured below the gap by 3% on average."}, "notes": ["The onsets share the error of HSE06's gap. In our tests on nine magnetic oxides of copper, HSE06's gap was always wider than the measured one, by 1.4 eV on average.", "The remaining notes are on the crystal's structure and ground state.", "r²SCAN can choose the wrong magnetic order, or give one to a crystal that really has none."], "caution": "Some of these results are doubtful; see the notes after them.", "values": {"refractive_index_at_long_wavelengths": 1.84, "electronic_permittivity": 3.4, "refractive_index_at_589_nm": 1.88, "refractive_index_at_589_nm_by_polarisation": {"at 28° from a": 1.84, "at 33° from c": 1.88, "along b": 1.92}, "birefringence_at_long_wavelengths": 0.072, "birefringence_at_589_nm": 0.083, "abbe_number": 35, "onset_of_direct_absorption_at_1_per_μm_eV": 4.07, "onset_above_band_gap_eV": 0.23, "onset_of_direct_absorption_at_10_per_μm_eV": 4.43, "direct_absorption_at_589_nm_per_μm": 0, "efficiency_of_an_ideal_solar_cell_0.5_μm_thick_by_direct_absorption_percent": 0.0}, "structure": {"cell": {"a": 4.58, "b": 5.933, "c": 9.127, "beta": 94.81}, "sites": [["Tl", "2e", 0.0925, 0.25, 0.3842], ["Cu", "2a", 0, 0, 0], ["H", "2e", 0.4003, 0.25, 0.1048], ["Se", "2e", 0.4874, 0.25, 0.7709], ["O", "2e", 0.1878, 0.25, 0.1014], ["O", "2e", 0.6632, 0.25, 0.6226], ["O", "2e", 0.7332, 0.25, 0.9231], ["O", "4f", 0.2934, 0.0198, 0.7859]], "relaxed_in": "r²SCAN", "starting_structure": "a measured one from the Crystallography Open Database"}, "ground_state": {"method": "r²SCAN", "program": "dft", "energy_above_hull_meV_per_atom": 0, "magnetic_order": "antiferromagnetic"}, "notes_on_the_results": {"notes": ["Every transition is moved up by 2.43 eV, which makes the least direct gap 4.06 eV, as in HSE06. The band gap in HSE06 is 3.84 eV, and without phonons nothing is absorbed between the two.", "The transition across r²SCAN's least direct gap is weak: its Kane energy 2|p|²/m is 0.01 eV, as a mean over polarisations. Several states lie at each end, and the Kane energy is summed over those at one end. No transition at that point up to 3.0 eV higher has a mean Kane energy of 1 eV.", "Some polarisation reaches 1 per μm at 4.06 eV, and at 4.44 eV all of them do, a spread of 0.37 eV. The first polarisation lies at 37° from a and the last at 37° from a, 0° apart. In between, the strongest absorption falls back to 0.42 per μm, at 4.33 eV.", "Up to 11 eV, the mean ε₂, smoothed, has 5 peaks, of which the lowest in energy and the most prominent are 0.60 at 4.5 eV, 3.0 at 7.3 eV, 3.5 at 8.3 eV and 3.3 at 10.5 eV.", "The shift exceeds the gap that it corrects, so the strength of the absorption near the edge is uncertain. Where that absorption is strong, the index is uncertain too, even at long wavelengths. In a magnet one shift for all transitions is crude, and those within an ion's own shell, which colour many such crystals, are missing. Local fields would lower the index and the absorption most for light polarised perpendicular to its layers. In our tests on four layered semiconductors, that index less the one within the layers was 0.2 to 0.6 too high, so a large birefringence may be half the real one, and a small one many times too small or of the wrong sign. If p, d or f levels of Tl form a band edge, spin–orbit coupling mixes them, which can brighten a weak or forbidden transition, though not one that parity forbids, and can shrink the spread between polarisations.", "The remaining notes are on the crystal's structure and ground state.", "Without a U, the gap in r²SCAN of a compound with moments on an open d shell can be several times too narrow."]}, "run_times": {"this_property": ["HSE06 single point with band energies (36 atoms, 18 k-points, bands at 7 k-points, spin-polarised): 79 s on 32 vCPUs (AMD EPYC).", "r²SCAN single point with independent-particle optics, 2 runs (36 atoms, 72 k-points, spin-polarised): 48 s (1 k-point for the optics, 51 empty bands) and 26 min (107 empty bands) on 16 vCPUs (AMD EPYC).", "Together these used 7.7 vCPU-hours."]}}